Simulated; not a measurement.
{"material": "amorphous InTaO₄ on GaN", "family": "amorphous insulators on GaN and silicon carbide", "design": {"channel": "GaN", "host": "In", "guest": "Ta", "share": 0.5, "nitrogen": 0}, "what": "one cell of amorphous InTaO₄", "formula": "In18Ta18O72", "method": "Quenched from the melt with the learned potential PET-MAD, which also gave the vibrations, and relaxed with its cell in r²SCAN (our DFT code). The gap with vibrations is from one snapshot, so its difference from the gap at rest is noisy. A gap is at Γ. It passes over one filled level for every 20 anions, and up to as many empty ones that are spread over fewer than ten atoms. The optical permittivity is from r²SCAN in VASP.", "check_against_measurements": {"summary": "Barriers for holes were compared with 18 photoemission values from three groups, mostly of simple oxides on GaN. A change of insulator within one group's values was 0.63 eV off, against 1.03 eV for predicting no change, but among the metal oxides alone it was hardly better than predicting no change. Barriers for electrons failed the same check (1.6 eV off, no better than no change), and oxynitrides, the interface's own dipole and the other properties are unchecked.", "properties": {"barrier for holes": {"bar": "missed, with an error in a change of 0.63 eV, where 0.5 was allowed and predicting no change gives 1.03", "least_change_taken_as_resolved": "0.65 eV"}}, "failed": {"barrier for electrons": "an error in a change of 1.63 eV, against a bar of 0.50 and 1.60 for predicting no change"}}, "known_limit": "Against 12 measured cases on GaN and SiC, ten of this method's conduction edges were within about 0.8 eV, as often high as low. MgO's was about 3 eV too low, and that of an oxide of Al and Ti 1.5 eV too high. So a change in the barrier for electrons between insulators was no better than predicting none.", "caveats": ["By our own rule, a cell is partly crystallised if its cations' strongest Bragg peak is over half a perfect crystal's. Glassy ones have 0.15 to 0.4 of it, and some lie between.", "The hybrid's gaps of these glasses can miss those of real films by about 2 eV either way. Silica's is 9.9 eV against a measured 8.9 (Afanas'ev and Stesmans, 2000), and MgO's barriers on GaN are 2.3 eV for holes and 0.1 for electrons, against a measured 1.2 and 2.8 (Supardan and colleagues, 2019)."], "quench_ps": 14.4, "partly_crystallised": false, "density_g_cm3": 6.96, "optical_permittivity_zz": 4.05, "gap_ev": {"r2scan": 2.864, "hse06": 3.912, "dielectric_dependent_pbe0": 4.628, "dielectric_dependent_pbe0_with_vibrations": 4.424}, "cations": {"In": {"anions_around": 5.278, "median_bond_angstrom": 2.155}, "Ta": {"anions_around": 5.611, "median_bond_angstrom": 1.962}}, "largest_force_left_ev_angstrom": 0.047, "structure_from_learned_potential": {"lattice_angstrom": [[11.59, 0.0, 0.0], [0.0, 11.59, 0.0], [0.0, 0.0, 11.59]], "sites_fractional": [["Ta", 0.0306, 0.3164, 0.9844], ["O", 0.6423, 0.8646, 0.1004], ["O", 0.3305, 0.792, 0.4484], ["Ta", 0.5927, 0.0431, 0.4512], ["In", 0.0984, 0.0534, 0.0958], ["Ta", 0.449, 0.5604, 0.1826], ["O", 0.7462, 0.3243, 0.7428], ["Ta", 0.7492, 0.8179, 0.5033], ["In", 0.102, 0.1472, 0.4145], ["O", 0.2101, 0.8761, 0.2519], ["In", 0.7206, 0.5593, 0.3081], ["O", 0.8841, 0.2392, 0.9889], ["O", 0.5671, 0.4841, 0.7263], ["In", 0.2398, 0.8779, 0.758], ["In", 0.8382, 0.0619, 0.2794], ["In", 0.4815, 0.288, 0.0665], ["Ta", 0.3994, 0.6523, 0.879], ["O", 0.8039, 0.5517, 0.6991], ["In", 0.1064, 0.1902, 0.7382], ["O", 0.8456, 0.6131, 0.184], ["O", 0.1752, 0.2162, 0.5687], ["O", 0.7221, 0.6676, 0.9946], ["O", 0.6469, 0.356, 0.0433], ["Ta", 0.8899, 0.4131, 0.7532], ["O", 0.0882, 0.1678, 0.9443], ["O", 0.5069, 0.9841, 0.31], ["In", 0.3604, 0.0988, 0.2914], ["O", 0.5303, 0.9335, 0.9027], ["O", 0.2863, 0.0802, 0.1188], ["O", 0.1391, 0.8901, 0.0269], ["O", 0.0973, 0.6834, 0.143], ["O", 0.0441, 0.974, 0.4712], ["O", 0.0492, 0.8594, 0.7831], ["O", 0.4077, 0.9599, 0.6611], ["Ta", 0.8561, 0.5809, 0.021], ["O", 0.46, 0.1304, 0.4689], ["O", 0.7663, 0.9547, 0.4072], ["O", 0.8065, 0.4726, 0.8999], ["O", 0.904, 0.5233, 0.3887], ["In", 0.7918, 0.0733, 0.976], ["O", 0.1253, 0.4779, 0.2871], ["O", 0.3946, 0.8685, 0.1004], ["O", 0.5746, 0.4618, 0.2491], ["O", 0.2346, 0.2427, 0.3171], ["Ta", 0.3892, 0.0035, 0.0057], ["O", 0.3506, 0.4776, 0.3404], ["O", 0.5583, 0.6686, 0.2596], ["O", 0.4875, 0.1292, 0.9868], ["O", 0.3271, 0.4204, 0.6142], ["In", 0.5973, 0.3015, 0.3341], ["O", 0.7713, 0.3587, 0.3038], ["O", 0.6849, 0.1471, 0.3687], ["In", 0.446, 0.7894, 0.5843], ["O", 0.7101, 0.484, 0.4899], ["O", 0.2525, 0.028, 0.4198], ["Ta", 0.2212, 0.776, 0.1208], ["O", 0.8897, 0.8206, 0.587], ["O", 0.9303, 0.9867, 0.048], ["O", 0.9872, 0.2846, 0.395], ["O", 0.7042, 0.116, 0.8236], ["O", 0.1575, 0.8324, 0.5927], ["O", 0.0242, 0.4171, 0.8549], ["In", 0.3155, 0.1014, 0.585], ["O", 0.6513, 0.077, 0.612], ["O", 0.9483, 0.4188, 0.6014], ["O", 0.4952, 0.6068, 0.5359], ["O", 0.7494, 0.1328, 0.143], ["O", 0.2262, 0.3004, 0.8164], ["Ta", 0.0145, 0.9211, 0.6272], ["Ta", 0.7903, 0.1639, 0.6778], ["Ta", 0.8777, 0.378, 0.4539], ["Ta", 0.3636, 0.3531, 0.7671], ["O", 0.0798, 0.74, 0.3884], ["O", 0.9357, 0.2425, 0.7459], ["In", 0.0105, 0.6161, 0.2837], ["Ta", 0.4133, 0.4734, 0.4903], ["O", 0.9603, 0.6752, 0.9537], ["In", 0.6396, 0.4045, 0.872], ["O", 0.4759, 0.5897, 0.0277], ["In", 0.5197, 0.8335, 0.2268], ["O", 0.2824, 0.7204, 0.9636], ["O", 0.0145, 0.0905, 0.2556], ["O", 0.4718, 0.3402, 0.8917], ["In", 0.53, 0.0618, 0.7689], ["O", 0.8007, 0.2452, 0.5391], ["O", 0.6656, 0.7281, 0.6224], ["In", 0.9742, 0.851, 0.942], ["O", 0.9336, 0.4299, 0.0821], ["O", 0.3302, 0.6679, 0.2001], ["O", 0.4715, 0.2275, 0.2325], ["O", 0.4218, 0.2017, 0.7108], ["O", 0.145, 0.3293, 0.1018], ["O", 0.3552, 0.7394, 0.7372], ["O", 0.5177, 0.3599, 0.4823], ["Ta", 0.6493, 0.8141, 0.9499], ["O", 0.3452, 0.5124, 0.827], ["O", 0.5845, 0.8778, 0.4975], ["O", 0.7615, 0.7124, 0.3939], ["Ta", 0.6637, 0.5635, 0.6232], ["Ta", 0.1845, 0.8546, 0.4205], ["In", 0.7952, 0.3117, 0.1306], ["O", 0.1558, 0.0286, 0.6875], ["O", 0.2981, 0.9955, 0.8796], ["O", 0.9029, 0.044, 0.6644], ["O", 0.7828, 0.888, 0.8968], ["O", 0.361, 0.4182, 0.1289], ["O", 0.5515, 0.7124, 0.8561], ["Ta", 0.2314, 0.3803, 0.2337]]}, "structure_after_r2scan": {"lattice_angstrom": [[11.162, 0.221, -0.031], [0.221, 11.939, -0.166], [-0.031, -0.166, 11.601]], "sites_fractional": [["Ta", 0.053, 0.3139, 0.9743], ["O", 0.6658, 0.8879, 0.0931], ["O", 0.341, 0.7922, 0.4401], ["Ta", 0.594, 0.0508, 0.4495], ["In", 0.0936, 0.0457, 0.0834], ["Ta", 0.4747, 0.5573, 0.1575], ["O", 0.7288, 0.3393, 0.7545], ["Ta", 0.7473, 0.8266, 0.496], ["In", 0.0915, 0.1398, 0.4084], ["O", 0.2172, 0.8615, 0.2469], ["In", 0.7244, 0.561, 0.3154], ["O", 0.8961, 0.2464, 0.9967], ["O", 0.5517, 0.5228, 0.7489], ["In", 0.2455, 0.8754, 0.7534], ["In", 0.8262, 0.0615, 0.2651], ["In", 0.4825, 0.2792, 0.0678], ["Ta", 0.4062, 0.6401, 0.8574], ["O", 0.798, 0.5657, 0.7174], ["In", 0.0949, 0.1824, 0.7348], ["O", 0.855, 0.6063, 0.1879], ["O", 0.1628, 0.207, 0.5676], ["O", 0.7381, 0.6799, 0.0016], ["O", 0.6357, 0.3766, 0.0703], ["Ta", 0.8793, 0.423, 0.7642], ["O", 0.089, 0.156, 0.9378], ["O", 0.5145, 0.9853, 0.303], ["In", 0.3565, 0.0937, 0.2883], ["O", 0.5375, 0.9386, 0.897], ["O", 0.2833, 0.0626, 0.1195], ["O", 0.1334, 0.8742, 0.0265], ["O", 0.1089, 0.6716, 0.1444], ["O", 0.037, 0.9695, 0.4664], ["O", 0.0521, 0.8624, 0.7758], ["O", 0.4071, 0.9528, 0.6643], ["Ta", 0.8742, 0.5819, 0.0242], ["O", 0.4496, 0.1305, 0.4655], ["O", 0.7634, 0.9527, 0.3946], ["O", 0.7951, 0.4784, 0.9166], ["O", 0.9119, 0.5208, 0.3954], ["In", 0.7942, 0.0977, 0.9748], ["O", 0.1205, 0.4596, 0.2689], ["O", 0.4087, 0.8589, 0.0933], ["O", 0.5549, 0.4807, 0.288], ["O", 0.2194, 0.2273, 0.307], ["Ta", 0.3965, 0.9926, 0.005], ["O", 0.327, 0.4407, 0.3729], ["O", 0.5892, 0.6701, 0.217], ["O", 0.4831, 0.1244, 0.9932], ["O", 0.3284, 0.4003, 0.6279], ["In", 0.5934, 0.3077, 0.3312], ["O", 0.7668, 0.3709, 0.3069], ["O", 0.6843, 0.1512, 0.3667], ["In", 0.4523, 0.7876, 0.5804], ["O", 0.7138, 0.4948, 0.506], ["O", 0.2488, 0.0198, 0.4147], ["Ta", 0.2266, 0.7659, 0.1144], ["O", 0.8802, 0.8369, 0.5944], ["O", 0.9214, 0.9863, 0.0331], ["O", 0.9772, 0.28, 0.3999], ["O", 0.7007, 0.1247, 0.8244], ["O", 0.1623, 0.8389, 0.586], ["O", 0.0146, 0.4318, 0.8621], ["In", 0.3093, 0.0919, 0.5836], ["O", 0.6477, 0.0889, 0.6108], ["O", 0.9439, 0.4215, 0.612], ["O", 0.4852, 0.5965, 0.5403], ["O", 0.7419, 0.1559, 0.1398], ["O", 0.1957, 0.3037, 0.835], ["Ta", 0.0132, 0.9315, 0.6254], ["Ta", 0.7819, 0.1838, 0.6814], ["Ta", 0.8759, 0.3853, 0.4639], ["Ta", 0.3432, 0.3445, 0.7815], ["O", 0.0822, 0.7382, 0.386], ["O", 0.9268, 0.2547, 0.7584], ["In", 0.0206, 0.6084, 0.2876], ["Ta", 0.4143, 0.4566, 0.5061], ["O", 0.9748, 0.6711, 0.9501], ["In", 0.6183, 0.4359, 0.8959], ["O", 0.5, 0.5612, 0.9954], ["In", 0.5469, 0.8368, 0.2164], ["O", 0.2983, 0.7087, 0.9573], ["O", 0.0078, 0.0813, 0.2473], ["O", 0.4706, 0.3305, 0.8914], ["In", 0.5274, 0.0623, 0.77], ["O", 0.7888, 0.2601, 0.5454], ["O", 0.6514, 0.7351, 0.6114], ["In", 0.9691, 0.8426, 0.9304], ["O", 0.9531, 0.4305, 0.0784], ["O", 0.3502, 0.6563, 0.1864], ["O", 0.4521, 0.2379, 0.2385], ["O", 0.3986, 0.1902, 0.7224], ["O", 0.1718, 0.3186, 0.0877], ["O", 0.355, 0.7274, 0.7248], ["O", 0.5326, 0.3503, 0.4959], ["Ta", 0.6609, 0.8165, 0.9456], ["O", 0.33, 0.501, 0.8307], ["O", 0.5831, 0.893, 0.4987], ["O", 0.7637, 0.7145, 0.3929], ["Ta", 0.6557, 0.578, 0.6341], ["Ta", 0.1866, 0.8527, 0.4145], ["In", 0.8073, 0.3274, 0.1337], ["O", 0.1569, 0.0264, 0.6873], ["O", 0.2925, 0.9831, 0.8865], ["O", 0.9084, 0.0656, 0.6617], ["O", 0.7883, 0.8683, 0.8676], ["O", 0.3735, 0.4239, 0.1382], ["O", 0.5518, 0.7225, 0.8606], ["Ta", 0.2444, 0.3659, 0.239]]}, "run_times": ["r²SCAN and HSE06 on the channel's crystal in our DFT code (4 atoms): 11 s on 16 vCPUs (Intel Xeon).", "melt, quench and vibrations of the glass with PET-MAD, 6 runs (108 atoms): 1,815 to 2,124 s each on 4 vCPUs (AMD EPYC).", "r²SCAN relaxation of the glass in our DFT code, 6 runs (108 atoms): 241 to 476 s each on 16 vCPUs (AMD EPYC).", "levels of the glass in our DFT code, once with HSE06 and twice with dielectric-dependent PBE0, 6 runs (108 atoms): 308 to 527 s each on 16 vCPUs (AMD EPYC, Intel Xeon).", "melt and quench of the insulator on the channel with PET-MAD, 10 runs (285 atoms): 1,039 to 3,995 s each on 16 vCPUs (AMD EPYC).", "r²SCAN relaxation of the stack in our DFT code, 10 runs (375 atoms): 354 to 911 s each on 16 vCPUs (AMD EPYC, Intel Xeon)."]}